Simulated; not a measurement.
{"formula": "CuRe2O8·4H2O", "space_group": "P-1", "property": "magnetic ground state among collinear orders", "method": {"name": "r²SCAN+rVV10", "program": "dft", "known_error": "On insulators without a U in our tests, it told rightly whether a magnet has a net moment or is an antiferromagnet in 124 of 135, missed measured ordered moments by 0.4 μB on average, and gave an order to 9 of 22 that really have none. Its competing phases and elements may have used any of our builds. Put on one zero, their energies agreed within 0.13 meV per atom in nine of ten, but about one magnetic run in fifty ended in another state."}, "notes": ["The moments are spins alone, and a site's is that within a sphere whose radius is about 0.4 of its atom's shortest bond.", "The values with spin–orbit coupling rest on a further run, with no atom moved and the spins started along c. All the others leave it out.", "Without a U, the gap in r²SCAN+rVV10 of a compound with moments on an open d shell can be several times too narrow."], "caution": "Some of these results are doubtful; see the notes after them.", "values": {"magnetic_order": "ferromagnetic", "kind_of_order_is_decided_in_this_method": false, "net_moment_μB_per_formula_unit": 1.0, "magnetisation_T": 0.047, "site_moments_μB": {"Cu": 0.75}, "with_spin_orbit": {"sizes_of_spin_moments_μB": {"Cu": 0.75}, "net_spin_moment_μB_per_formula_unit": 1.0}, "without_it_on_the_same_k_points": {"sizes_of_spin_moments_μB": {"Cu": 0.75}, "net_spin_moment_μB_per_formula_unit": 1.0}}, "structure": {"cell": {"a": 6.661, "b": 6.433, "c": 7.149, "alpha": 119.65, "beta": 93.61, "gamma": 105.82}, "sites": [["Cu", "1a", 0, 0, 0], ["Re", "2i", 0.44, 0.6258, 0.3003], ["O", "2i", 0.023, 0.9, 0.2155], ["O", "2i", 0.125, 0.7437, 0.8216], ["O", "2i", 0.2814, 0.2706, 0.615], ["O", "2i", 0.336, 0.3076, 0.2138], ["O", "2i", 0.3373, 0.7963, 0.5201], ["O", "2i", 0.3671, 0.6605, 0.0843], ["H", "2i", 0.1033, 0.1757, 0.7453], ["H", "2i", 0.1245, 0.0402, 0.3565], ["H", "2i", 0.2157, 0.7166, 0.9149], ["H", "2i", 0.2053, 0.7659, 0.7187]], "relaxed_in": "r²SCAN+rVV10", "starting_structure": "a calculated one from the Materials Project"}, "ground_state": {"method": "r²SCAN+rVV10", "program": "dft", "energy_above_hull_meV_per_atom": 0}, "notes_on_the_results": {"notes": ["The lowest orders that were compared lie within 1 meV per magnetic atom of each other, so in this method the crystal would order only below about 10 K, if at all, unless other pairs of spins couple more strongly.", "The magnetic order is undecided, since the lowest states are too close to rank with confidence. One of them has opposed spins and no net moment, and the values are for another.", "This is the lowest state found from 13 collinear starts. With the full k-points, and relaxed only where that promised a gain, the best other state, in which the share of Cu–Cu pairs that are opposed is all at 6.43 Å, all at 6.66 Å and none at 6.86 Å, lies within 0.1 meV per Cu of it."]}}